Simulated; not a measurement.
{"series": "XPS lines: OH, at the dangling bond that H102 leaves in a stack of HfO₂/SiO₂ on Si(001), and in stacks of the same bonding, by the channel's share of Ge", "what_changes": "the channel's share of Ge. The atom with the hole differs too, as each member says", "about": "These values are gathered from the members' own records, and the series may have further members that aren't given here. A pair of members is compared in the methods that have both. The methods disagree on it if two put it in opposite orders, each by more than any stated margin, and it's otherwise too close to tell if one is within that margin. Signs are counted likewise. A percentage is null where the mean size is within the margin. Agreement between methods doesn't show that they're right.", "quantities": [{"quantity": "the change that the defect makes in an atom's O 1s binding energy, in eV, with the defect in charge 0", "methods_and_checks": [{"for": ["0%: a dangling bond on Si, backed by two Si and one O, with OH (built at H102), 0.2 Å into the amorphous SiO₂ from interface 1: O205, 3.3 Å from the defect's centre, with bonds to two Si"], "about": "XPS binding energies by ΔSCF in VASP 6.6.1, with plane waves to 420 eV and PAW potentials, in the screened hybrid HSE06, the meta-GGA r²SCAN and the GGA PBEsol, each self-consistent. A binding energy is the total energy with one core electron taken from one atom, less the ground state's, with the atoms held. The valence electrons relax about the hole. The hole is spherical and has no spin, and the other core electrons are frozen, so there are no multiplets, spin–orbit splittings, satellites or widths. The structures were relaxed beforehand in our DFT code's HSE06. The runs have the one k-point (¼, ¼, ¼). The electron leaves the cell, and the hole's periodic images are removed by this study's own solution of Komsa and Pasquarello's model, with the layers' calculated optical permittivities. That leaves a lone hole at its nearest interface, with the thick layer on each side going on for ever, and with any layer of under 8.5 Å between them as it is. No layer has free carriers. The defect has the lowest form that a search found near its site, from starts that were built by rule or proposed by learned potentials. It's named as it was built, and its bonds show what it became. Only a few of the added and near atoms have a hole. Most near ones were picked for a bond to an added atom or for the largest change of their potential in our DFT code, so they aren't typical. Each charge has the spin that a search for lower electronic states found in our DFT code, and keeps it with the hole. Of the charges that stayed at the defect, those given are up to three that HSE06 has lowest as the Fermi level crosses the gap of Si, with the one at its top, and the neutral one of a bare O vacancy. None under −4 was tried, and those over +4 only for some impurities and added protons. The defect's own images are removed by that model too, with static permittivities, and its cell is lined up with the clean stack at the far atoms. Each binding energy is calculated as a difference from the same line in a gas, and put on an absolute scale by the measured O 1s at 539.9 eV in H₂O (as given in Huang, J. Chem. Theory Comput., 20, 7990, 2024). A shift uses no measured value. The valence edge of Si is its bulk's, at the layer's middle in the clean stack, in each functional's own bands, and a crystal's includes spin–orbit coupling. Its distance from this cell's last filled level is our DFT code's, with r²SCAN's for PBEsol. A measurement from the Fermi level is higher by that level's height over the edge. Against measurements, this study's HSE06 values (r²SCAN's at metals) were off on average by 0.32 eV (28.4%) in 55 shifts of atoms at interfaces or defects (with the right sign in 50 of the 51 of 0.3 eV or more), 0.33 eV (12.1%) in 16 shifts between layers (with the right sign in 16 of the 16 of 0.3 eV or more) and 0.42 eV (42% of a typical shift of 1 eV) in 38 lines counted from another element's or from a metal's Fermi level. Our marks are 25% with nine right signs in ten for each of the first two groups, and 0.5 eV for the third. By those, the first misses. Without GeO₂'s values, whose miss led us to change Ge's PAW file, the first group was 0.29 eV (26.6%) off, and the first misses. 49 more measured values have no calculated one. A measured peak's assignment to a bonding is itself often inferred, and some were measured on another shell, as Ga's and Ge's 3d. Of the shifts in the first two groups, O's 12 were 0.50 eV (32.1%) off. As a test of the frozen core, HSE06's shifts between gas molecules were set against all-electron ΔSCF in PySCF: O 1s was, on average over 15 shifts, 0.02 eV (1%) off. Each value is one atom's, in one small model, and atoms of one bonding differ by a few tenths of an eV in a glass. The core is frozen but for the hole."}, {"for": ["25%: a dangling bond on Si, backed by one Ge, one O and one Si, with OH (built at H102), 0.2 Å into the amorphous SiO₂ from interface 1: O272, 2.7 Å from the defect's centre, with bonds to two Si"], "about": "XPS binding energies by ΔSCF in VASP 6.6.1, with plane waves to 420 eV and PAW potentials, in the screened hybrid HSE06, the meta-GGA r²SCAN and the GGA PBEsol, each self-consistent. A binding energy is the total energy with one core electron taken from one atom, less the ground state's, with the atoms held. The valence electrons relax about the hole. The hole is spherical and has no spin, and the other core electrons are frozen, so there are no multiplets, spin–orbit splittings, satellites or widths. The structures were relaxed beforehand in our DFT code's HSE06. The runs have the one k-point (¼, ¼, ¼). The electron leaves the cell, and the hole's periodic images are removed by this study's own solution of Komsa and Pasquarello's model, with the layers' calculated optical permittivities. That leaves a lone hole at its nearest interface, with the thick layer on each side going on for ever, and with any layer of under 8.5 Å between them as it is. No layer has free carriers. The defect has the lowest form that a search found near its site, from starts that were built by rule or proposed by learned potentials. It's named as it was built, and its bonds show what it became. Only a few of the added and near atoms have a hole. Most near ones were picked for a bond to an added atom or for the largest change of their potential in our DFT code, so they aren't typical. Each charge has the spin that a search for lower electronic states found in our DFT code, and keeps it with the hole. Of the charges that stayed at the defect, those given are up to three that HSE06 has lowest as the Fermi level crosses the gap of Si₀.₇₅Ge₀.₂₅, with the one at its top, and the neutral one of a bare O vacancy. None under −4 was tried, and those over +4 only for some impurities and added protons. The defect's own images are removed by that model too, with static permittivities, and its cell is lined up with the clean stack at the far atoms. Each binding energy is calculated as a difference from the same line in a gas, and put on an absolute scale by the measured O 1s at 539.9 eV in H₂O (as given in Huang, J. Chem. Theory Comput., 20, 7990, 2024). A shift uses no measured value. The valence edge of Si₀.₇₅Ge₀.₂₅ is its bulk's, at the layer's middle in the clean stack, in each functional's own bands, and a crystal's includes spin–orbit coupling. Its distance from this cell's last filled level is our DFT code's, with r²SCAN's for PBEsol. A measurement from the Fermi level is higher by that level's height over the edge. Against measurements, this study's HSE06 values (r²SCAN's at metals) were off on average by 0.32 eV (28.4%) in 55 shifts of atoms at interfaces or defects (with the right sign in 50 of the 51 of 0.3 eV or more), 0.33 eV (12.1%) in 16 shifts between layers (with the right sign in 16 of the 16 of 0.3 eV or more) and 0.42 eV (42% of a typical shift of 1 eV) in 38 lines counted from another element's or from a metal's Fermi level. Our marks are 25% with nine right signs in ten for each of the first two groups, and 0.5 eV for the third. By those, the first misses. Without GeO₂'s values, whose miss led us to change Ge's PAW file, the first group was 0.29 eV (26.6%) off, and the first misses. 49 more measured values have no calculated one. A measured peak's assignment to a bonding is itself often inferred, and some were measured on another shell, as Ga's and Ge's 3d. Of the shifts in the first two groups, O's 12 were 0.50 eV (32.1%) off. As a test of the frozen core, HSE06's shifts between gas molecules were set against all-electron ΔSCF in PySCF: O 1s was, on average over 15 shifts, 0.02 eV (1%) off. Each value is one atom's, in one small model, and atoms of one bonding differ by a few tenths of an eV in a glass. The core is frozen but for the hole."}, {"for": ["50%: a dangling bond on Si, backed by one Ge, one O and one Si, with OH (built at H102), 0.2 Å into the amorphous SiO₂ from interface 1: O272, 2.8 Å from the defect's centre, with bonds to two Si"], "about": "XPS binding energies by ΔSCF in VASP 6.6.1, with plane waves to 420 eV and PAW potentials, in the screened hybrid HSE06, the meta-GGA r²SCAN and the GGA PBEsol, each self-consistent. A binding energy is the total energy with one core electron taken from one atom, less the ground state's, with the atoms held. The valence electrons relax about the hole. The hole is spherical and has no spin, and the other core electrons are frozen, so there are no multiplets, spin–orbit splittings, satellites or widths. The structures were relaxed beforehand in our DFT code's HSE06. The runs have the one k-point (¼, ¼, ¼). The electron leaves the cell, and the hole's periodic images are removed by this study's own solution of Komsa and Pasquarello's model, with the layers' calculated optical permittivities. That leaves a lone hole at its nearest interface, with the thick layer on each side going on for ever, and with any layer of under 8.5 Å between them as it is. No layer has free carriers. The defect has the lowest form that a search found near its site, from starts that were built by rule or proposed by learned potentials. It's named as it was built, and its bonds show what it became. Only a few of the added and near atoms have a hole. Most near ones were picked for a bond to an added atom or for the largest change of their potential in our DFT code, so they aren't typical. Each charge has the spin that a search for lower electronic states found in our DFT code, and keeps it with the hole. Of the charges that stayed at the defect, those given are up to three that HSE06 has lowest as the Fermi level crosses the gap of Si₀.₅Ge₀.₅, with the one at its top, and the neutral one of a bare O vacancy. None under −4 was tried, and those over +4 only for some impurities and added protons. The defect's own images are removed by that model too, with static permittivities, and its cell is lined up with the clean stack at the far atoms. Each binding energy is calculated as a difference from the same line in a gas, and put on an absolute scale by the measured O 1s at 539.9 eV in H₂O (as given in Huang, J. Chem. Theory Comput., 20, 7990, 2024). A shift uses no measured value. The valence edge of Si₀.₅Ge₀.₅ is its bulk's, at the layer's middle in the clean stack, in each functional's own bands, and a crystal's includes spin–orbit coupling. Its distance from this cell's last filled level is our DFT code's, with r²SCAN's for PBEsol. A measurement from the Fermi level is higher by that level's height over the edge. Against measurements, this study's HSE06 values (r²SCAN's at metals) were off on average by 0.32 eV (28.4%) in 55 shifts of atoms at interfaces or defects (with the right sign in 50 of the 51 of 0.3 eV or more), 0.33 eV (12.1%) in 16 shifts between layers (with the right sign in 16 of the 16 of 0.3 eV or more) and 0.42 eV (42% of a typical shift of 1 eV) in 38 lines counted from another element's or from a metal's Fermi level. Our marks are 25% with nine right signs in ten for each of the first two groups, and 0.5 eV for the third. By those, the first misses. Without GeO₂'s values, whose miss led us to change Ge's PAW file, the first group was 0.29 eV (26.6%) off, and the first misses. 49 more measured values have no calculated one. A measured peak's assignment to a bonding is itself often inferred, and some were measured on another shell, as Ga's and Ge's 3d. Of the shifts in the first two groups, O's 12 were 0.50 eV (32.1%) off. As a test of the frozen core, HSE06's shifts between gas molecules were set against all-electron ΔSCF in PySCF: O 1s was, on average over 15 shifts, 0.02 eV (1%) off. Each value is one atom's, in one small model, and atoms of one bonding differ by a few tenths of an eV in a glass. The core is frozen but for the hole."}], "members": [{"member": "0%: a dangling bond on Si, backed by two Si and one O, with OH (built at H102), 0.2 Å into the amorphous SiO₂ from interface 1: O205, 3.3 Å from the defect's centre, with bonds to two Si", "HSE06": 0.15, "r²SCAN": 0.15, "PBEsol": 0.15}, {"member": "25%: a dangling bond on Si, backed by one Ge, one O and one Si, with OH (built at H102), 0.2 Å into the amorphous SiO₂ from interface 1: O272, 2.7 Å from the defect's centre, with bonds to two Si", "HSE06": 0.21, "r²SCAN": 0.21, "PBEsol": 0.2}, {"member": "50%: a dangling bond on Si, backed by one Ge, one O and one Si, with OH (built at H102), 0.2 Å into the amorphous SiO₂ from interface 1: O272, 2.8 Å from the defect's centre, with bonds to two Si", "HSE06": 0.19, "r²SCAN": 0.19, "PBEsol": 0.19}], "agreement": {"margin": 0.1, "all methods": {"on_each_member's_sign": {"agree": 3, "disagree": 0}, "on_each_pair's_order": {"agree": 0, "disagree": 0, "too_close_to_tell": 3}}, "r²SCAN against HSE06": {"on_each_member's_sign": {"agree": 3, "disagree": 0}, "on_each_pair's_order": {"agree": 0, "disagree": 0, "too_close_to_tell": 3}, "mean_difference": 0.0, "mean_absolute_difference_as_percent_of_the_mean_size": 0.0, "mean_absolute_difference_in_changes_between_members_as_percent_of_their_mean_size": null}, "PBEsol against HSE06": {"on_each_member's_sign": {"agree": 3, "disagree": 0}, "on_each_pair's_order": {"agree": 0, "disagree": 0, "too_close_to_tell": 3}, "mean_difference": -0.00333, "mean_absolute_difference_as_percent_of_the_mean_size": 1.8, "mean_absolute_difference_in_changes_between_members_as_percent_of_their_mean_size": null}}}, {"quantity": "the added atom's O 1s binding energy from the valence edge of the first layer, in eV, with the defect in charge 0", "methods_and_checks": [{"for": ["0%: a dangling bond on Si, backed by two Si and one O, with OH (built at H102), 0.2 Å into the amorphous SiO₂ from interface 1: O290, added, with bonds to one H and one Si"], "about": "XPS binding energies by ΔSCF in VASP 6.6.1, with plane waves to 420 eV and PAW potentials, in the screened hybrid HSE06, the meta-GGA r²SCAN and the GGA PBEsol, each self-consistent. A binding energy is the total energy with one core electron taken from one atom, less the ground state's, with the atoms held. The valence electrons relax about the hole. The hole is spherical and has no spin, and the other core electrons are frozen, so there are no multiplets, spin–orbit splittings, satellites or widths. The structures were relaxed beforehand in our DFT code's HSE06. The runs have the one k-point (¼, ¼, ¼). The electron leaves the cell, and the hole's periodic images are removed by this study's own solution of Komsa and Pasquarello's model, with the layers' calculated optical permittivities. That leaves a lone hole at its nearest interface, with the thick layer on each side going on for ever, and with any layer of under 8.5 Å between them as it is. No layer has free carriers. The defect has the lowest form that a search found near its site, from starts that were built by rule or proposed by learned potentials. It's named as it was built, and its bonds show what it became. Only a few of the added and near atoms have a hole. Most near ones were picked for a bond to an added atom or for the largest change of their potential in our DFT code, so they aren't typical. Each charge has the spin that a search for lower electronic states found in our DFT code, and keeps it with the hole. Of the charges that stayed at the defect, those given are up to three that HSE06 has lowest as the Fermi level crosses the gap of Si, with the one at its top, and the neutral one of a bare O vacancy. None under −4 was tried, and those over +4 only for some impurities and added protons. The defect's own images are removed by that model too, with static permittivities, and its cell is lined up with the clean stack at the far atoms. Each binding energy is calculated as a difference from the same line in a gas, and put on an absolute scale by the measured O 1s at 539.9 eV in H₂O (as given in Huang, J. Chem. Theory Comput., 20, 7990, 2024). A shift uses no measured value. The valence edge of Si is its bulk's, at the layer's middle in the clean stack, in each functional's own bands, and a crystal's includes spin–orbit coupling. Its distance from this cell's last filled level is our DFT code's, with r²SCAN's for PBEsol. A measurement from the Fermi level is higher by that level's height over the edge. Against measurements, this study's HSE06 values (r²SCAN's at metals) were off on average by 0.32 eV (28.4%) in 55 shifts of atoms at interfaces or defects (with the right sign in 50 of the 51 of 0.3 eV or more), 0.33 eV (12.1%) in 16 shifts between layers (with the right sign in 16 of the 16 of 0.3 eV or more) and 0.42 eV (42% of a typical shift of 1 eV) in 38 lines counted from another element's or from a metal's Fermi level. Our marks are 25% with nine right signs in ten for each of the first two groups, and 0.5 eV for the third. By those, the first misses. Without GeO₂'s values, whose miss led us to change Ge's PAW file, the first group was 0.29 eV (26.6%) off, and the first misses. 49 more measured values have no calculated one. A measured peak's assignment to a bonding is itself often inferred, and some were measured on another shell, as Ga's and Ge's 3d. Of the shifts in the first two groups, O's 12 were 0.50 eV (32.1%) off. As a test of the frozen core, HSE06's shifts between gas molecules were set against all-electron ΔSCF in PySCF: O 1s was, on average over 15 shifts, 0.02 eV (1%) off. Each value is one atom's, in one small model, and atoms of one bonding differ by a few tenths of an eV in a glass. The core is frozen but for the hole."}, {"for": ["25%: a dangling bond on Si, backed by one Ge, one O and one Si, with OH (built at H102), 0.2 Å into the amorphous SiO₂ from interface 1: O290, added, with bonds to one H and one Si"], "about": "XPS binding energies by ΔSCF in VASP 6.6.1, with plane waves to 420 eV and PAW potentials, in the screened hybrid HSE06, the meta-GGA r²SCAN and the GGA PBEsol, each self-consistent. A binding energy is the total energy with one core electron taken from one atom, less the ground state's, with the atoms held. The valence electrons relax about the hole. The hole is spherical and has no spin, and the other core electrons are frozen, so there are no multiplets, spin–orbit splittings, satellites or widths. The structures were relaxed beforehand in our DFT code's HSE06. The runs have the one k-point (¼, ¼, ¼). The electron leaves the cell, and the hole's periodic images are removed by this study's own solution of Komsa and Pasquarello's model, with the layers' calculated optical permittivities. That leaves a lone hole at its nearest interface, with the thick layer on each side going on for ever, and with any layer of under 8.5 Å between them as it is. No layer has free carriers. The defect has the lowest form that a search found near its site, from starts that were built by rule or proposed by learned potentials. It's named as it was built, and its bonds show what it became. Only a few of the added and near atoms have a hole. Most near ones were picked for a bond to an added atom or for the largest change of their potential in our DFT code, so they aren't typical. Each charge has the spin that a search for lower electronic states found in our DFT code, and keeps it with the hole. Of the charges that stayed at the defect, those given are up to three that HSE06 has lowest as the Fermi level crosses the gap of Si₀.₇₅Ge₀.₂₅, with the one at its top, and the neutral one of a bare O vacancy. None under −4 was tried, and those over +4 only for some impurities and added protons. The defect's own images are removed by that model too, with static permittivities, and its cell is lined up with the clean stack at the far atoms. Each binding energy is calculated as a difference from the same line in a gas, and put on an absolute scale by the measured O 1s at 539.9 eV in H₂O (as given in Huang, J. Chem. Theory Comput., 20, 7990, 2024). A shift uses no measured value. The valence edge of Si₀.₇₅Ge₀.₂₅ is its bulk's, at the layer's middle in the clean stack, in each functional's own bands, and a crystal's includes spin–orbit coupling. Its distance from this cell's last filled level is our DFT code's, with r²SCAN's for PBEsol. A measurement from the Fermi level is higher by that level's height over the edge. Against measurements, this study's HSE06 values (r²SCAN's at metals) were off on average by 0.32 eV (28.4%) in 55 shifts of atoms at interfaces or defects (with the right sign in 50 of the 51 of 0.3 eV or more), 0.33 eV (12.1%) in 16 shifts between layers (with the right sign in 16 of the 16 of 0.3 eV or more) and 0.42 eV (42% of a typical shift of 1 eV) in 38 lines counted from another element's or from a metal's Fermi level. Our marks are 25% with nine right signs in ten for each of the first two groups, and 0.5 eV for the third. By those, the first misses. Without GeO₂'s values, whose miss led us to change Ge's PAW file, the first group was 0.29 eV (26.6%) off, and the first misses. 49 more measured values have no calculated one. A measured peak's assignment to a bonding is itself often inferred, and some were measured on another shell, as Ga's and Ge's 3d. Of the shifts in the first two groups, O's 12 were 0.50 eV (32.1%) off. As a test of the frozen core, HSE06's shifts between gas molecules were set against all-electron ΔSCF in PySCF: O 1s was, on average over 15 shifts, 0.02 eV (1%) off. Each value is one atom's, in one small model, and atoms of one bonding differ by a few tenths of an eV in a glass. The core is frozen but for the hole."}, {"for": ["50%: a dangling bond on Si, backed by one Ge, one O and one Si, with OH (built at H102), 0.2 Å into the amorphous SiO₂ from interface 1: O290, added, with bonds to one H and one Si"], "about": "XPS binding energies by ΔSCF in VASP 6.6.1, with plane waves to 420 eV and PAW potentials, in the screened hybrid HSE06, the meta-GGA r²SCAN and the GGA PBEsol, each self-consistent. A binding energy is the total energy with one core electron taken from one atom, less the ground state's, with the atoms held. The valence electrons relax about the hole. The hole is spherical and has no spin, and the other core electrons are frozen, so there are no multiplets, spin–orbit splittings, satellites or widths. The structures were relaxed beforehand in our DFT code's HSE06. The runs have the one k-point (¼, ¼, ¼). The electron leaves the cell, and the hole's periodic images are removed by this study's own solution of Komsa and Pasquarello's model, with the layers' calculated optical permittivities. That leaves a lone hole at its nearest interface, with the thick layer on each side going on for ever, and with any layer of under 8.5 Å between them as it is. No layer has free carriers. The defect has the lowest form that a search found near its site, from starts that were built by rule or proposed by learned potentials. It's named as it was built, and its bonds show what it became. Only a few of the added and near atoms have a hole. Most near ones were picked for a bond to an added atom or for the largest change of their potential in our DFT code, so they aren't typical. Each charge has the spin that a search for lower electronic states found in our DFT code, and keeps it with the hole. Of the charges that stayed at the defect, those given are up to three that HSE06 has lowest as the Fermi level crosses the gap of Si₀.₅Ge₀.₅, with the one at its top, and the neutral one of a bare O vacancy. None under −4 was tried, and those over +4 only for some impurities and added protons. The defect's own images are removed by that model too, with static permittivities, and its cell is lined up with the clean stack at the far atoms. Each binding energy is calculated as a difference from the same line in a gas, and put on an absolute scale by the measured O 1s at 539.9 eV in H₂O (as given in Huang, J. Chem. Theory Comput., 20, 7990, 2024). A shift uses no measured value. The valence edge of Si₀.₅Ge₀.₅ is its bulk's, at the layer's middle in the clean stack, in each functional's own bands, and a crystal's includes spin–orbit coupling. Its distance from this cell's last filled level is our DFT code's, with r²SCAN's for PBEsol. A measurement from the Fermi level is higher by that level's height over the edge. Against measurements, this study's HSE06 values (r²SCAN's at metals) were off on average by 0.32 eV (28.4%) in 55 shifts of atoms at interfaces or defects (with the right sign in 50 of the 51 of 0.3 eV or more), 0.33 eV (12.1%) in 16 shifts between layers (with the right sign in 16 of the 16 of 0.3 eV or more) and 0.42 eV (42% of a typical shift of 1 eV) in 38 lines counted from another element's or from a metal's Fermi level. Our marks are 25% with nine right signs in ten for each of the first two groups, and 0.5 eV for the third. By those, the first misses. Without GeO₂'s values, whose miss led us to change Ge's PAW file, the first group was 0.29 eV (26.6%) off, and the first misses. 49 more measured values have no calculated one. A measured peak's assignment to a bonding is itself often inferred, and some were measured on another shell, as Ga's and Ge's 3d. Of the shifts in the first two groups, O's 12 were 0.50 eV (32.1%) off. As a test of the frozen core, HSE06's shifts between gas molecules were set against all-electron ΔSCF in PySCF: O 1s was, on average over 15 shifts, 0.02 eV (1%) off. Each value is one atom's, in one small model, and atoms of one bonding differ by a few tenths of an eV in a glass. The core is frozen but for the hole."}], "members": [{"member": "0%: a dangling bond on Si, backed by two Si and one O, with OH (built at H102), 0.2 Å into the amorphous SiO₂ from interface 1: O290, added, with bonds to one H and one Si", "HSE06": 531.39, "r²SCAN": 531.72, "PBEsol": 531.82}, {"member": "25%: a dangling bond on Si, backed by one Ge, one O and one Si, with OH (built at H102), 0.2 Å into the amorphous SiO₂ from interface 1: O290, added, with bonds to one H and one Si", "HSE06": 531.69, "r²SCAN": 532.01, "PBEsol": 532.09}, {"member": "50%: a dangling bond on Si, backed by one Ge, one O and one Si, with OH (built at H102), 0.2 Å into the amorphous SiO₂ from interface 1: O290, added, with bonds to one H and one Si", "HSE06": 532.0, "r²SCAN": 532.3, "PBEsol": 532.37}], "agreement": {"margin": 0.1, "all methods": {"on_each_member's_sign": {"agree": 3, "disagree": 0}, "on_each_pair's_order": {"agree": 3, "disagree": 0}}, "r²SCAN against HSE06": {"on_each_member's_sign": {"agree": 3, "disagree": 0}, "on_each_pair's_order": {"agree": 3, "disagree": 0}, "mean_difference": 0.317, "mean_absolute_difference_as_percent_of_the_mean_size": 0.1, "mean_absolute_difference_in_changes_between_members_as_percent_of_their_mean_size": 4.9}, "PBEsol against HSE06": {"on_each_member's_sign": {"agree": 3, "disagree": 0}, "on_each_pair's_order": {"agree": 3, "disagree": 0}, "mean_difference": 0.4, "mean_absolute_difference_as_percent_of_the_mean_size": 0.1, "mean_absolute_difference_in_changes_between_members_as_percent_of_their_mean_size": 9.8}}}, {"quantity": "the change that the defect makes in an atom's Si 2p binding energy, in eV, with the defect in charge 0", "methods_and_checks": [{"for": ["0%: a dangling bond on Si, backed by two Si and one O, with OH (built at H102), 0.2 Å into the amorphous SiO₂ from interface 1: Si91, bonded to the added O, with bonds to two O and two Si"], "about": "XPS binding energies by ΔSCF in VASP 6.6.1, with plane waves to 420 eV and PAW potentials, in the screened hybrid HSE06, the meta-GGA r²SCAN and the GGA PBEsol, each self-consistent. A binding energy is the total energy with one core electron taken from one atom, less the ground state's, with the atoms held. The valence electrons relax about the hole. The hole is spherical and has no spin, and the other core electrons are frozen, so there are no multiplets, spin–orbit splittings, satellites or widths. The structures were relaxed beforehand in our DFT code's HSE06. The runs have the one k-point (¼, ¼, ¼). The electron leaves the cell, and the hole's periodic images are removed by this study's own solution of Komsa and Pasquarello's model, with the layers' calculated optical permittivities. That leaves a lone hole at its nearest interface, with the thick layer on each side going on for ever, and with any layer of under 8.5 Å between them as it is. No layer has free carriers. The defect has the lowest form that a search found near its site, from starts that were built by rule or proposed by learned potentials. It's named as it was built, and its bonds show what it became. Only a few of the added and near atoms have a hole. Most near ones were picked for a bond to an added atom or for the largest change of their potential in our DFT code, so they aren't typical. Each charge has the spin that a search for lower electronic states found in our DFT code, and keeps it with the hole. Of the charges that stayed at the defect, those given are up to three that HSE06 has lowest as the Fermi level crosses the gap of Si, with the one at its top, and the neutral one of a bare O vacancy. None under −4 was tried, and those over +4 only for some impurities and added protons. The defect's own images are removed by that model too, with static permittivities, and its cell is lined up with the clean stack at the far atoms. Each binding energy is calculated as a difference from the same line in a gas, and put on an absolute scale by the measured Si 2p at 107.3 eV in SiH₄ (as given in Ozaki, arXiv:1607.05544, 2016). A shift uses no measured value. The valence edge of Si is its bulk's, at the layer's middle in the clean stack, in each functional's own bands, and a crystal's includes spin–orbit coupling. Its distance from this cell's last filled level is our DFT code's, with r²SCAN's for PBEsol. A measurement from the Fermi level is higher by that level's height over the edge. Against measurements, this study's HSE06 values (r²SCAN's at metals) were off on average by 0.32 eV (28.4%) in 55 shifts of atoms at interfaces or defects (with the right sign in 50 of the 51 of 0.3 eV or more), 0.33 eV (12.1%) in 16 shifts between layers (with the right sign in 16 of the 16 of 0.3 eV or more) and 0.42 eV (42% of a typical shift of 1 eV) in 38 lines counted from another element's or from a metal's Fermi level. Our marks are 25% with nine right signs in ten for each of the first two groups, and 0.5 eV for the third. By those, the first misses. Without GeO₂'s values, whose miss led us to change Ge's PAW file, the first group was 0.29 eV (26.6%) off, and the first misses. 49 more measured values have no calculated one. A measured peak's assignment to a bonding is itself often inferred, and some were measured on another shell, as Ga's and Ge's 3d. Of the shifts in the first two groups, Si's 36 were 0.20 eV (10.8%) off. As a test of the frozen core, HSE06's shifts between gas molecules were set against all-electron ΔSCF in PySCF: Si 2p was, on average over 5 shifts, 0.26 eV (12%) too large. Each value is one atom's, in one small model, and atoms of one bonding differ by a few tenths of an eV in a glass. The core is frozen but for the hole."}, {"for": ["25%: a dangling bond on Si, backed by one Ge, one O and one Si, with OH (built at H102), 0.2 Å into the amorphous SiO₂ from interface 1: Si91, bonded to the added O, with bonds to two O, one Ge and one Si"], "about": "XPS binding energies by ΔSCF in VASP 6.6.1, with plane waves to 420 eV and PAW potentials, in the screened hybrid HSE06, the meta-GGA r²SCAN and the GGA PBEsol, each self-consistent. A binding energy is the total energy with one core electron taken from one atom, less the ground state's, with the atoms held. The valence electrons relax about the hole. The hole is spherical and has no spin, and the other core electrons are frozen, so there are no multiplets, spin–orbit splittings, satellites or widths. The structures were relaxed beforehand in our DFT code's HSE06. The runs have the one k-point (¼, ¼, ¼). The electron leaves the cell, and the hole's periodic images are removed by this study's own solution of Komsa and Pasquarello's model, with the layers' calculated optical permittivities. That leaves a lone hole at its nearest interface, with the thick layer on each side going on for ever, and with any layer of under 8.5 Å between them as it is. No layer has free carriers. The defect has the lowest form that a search found near its site, from starts that were built by rule or proposed by learned potentials. It's named as it was built, and its bonds show what it became. Only a few of the added and near atoms have a hole. Most near ones were picked for a bond to an added atom or for the largest change of their potential in our DFT code, so they aren't typical. Each charge has the spin that a search for lower electronic states found in our DFT code, and keeps it with the hole. Of the charges that stayed at the defect, those given are up to three that HSE06 has lowest as the Fermi level crosses the gap of Si₀.₇₅Ge₀.₂₅, with the one at its top, and the neutral one of a bare O vacancy. None under −4 was tried, and those over +4 only for some impurities and added protons. The defect's own images are removed by that model too, with static permittivities, and its cell is lined up with the clean stack at the far atoms. Each binding energy is calculated as a difference from the same line in a gas, and put on an absolute scale by the measured Si 2p at 107.3 eV in SiH₄ (as given in Ozaki, arXiv:1607.05544, 2016). A shift uses no measured value. The valence edge of Si₀.₇₅Ge₀.₂₅ is its bulk's, at the layer's middle in the clean stack, in each functional's own bands, and a crystal's includes spin–orbit coupling. Its distance from this cell's last filled level is our DFT code's, with r²SCAN's for PBEsol. A measurement from the Fermi level is higher by that level's height over the edge. Against measurements, this study's HSE06 values (r²SCAN's at metals) were off on average by 0.32 eV (28.4%) in 55 shifts of atoms at interfaces or defects (with the right sign in 50 of the 51 of 0.3 eV or more), 0.33 eV (12.1%) in 16 shifts between layers (with the right sign in 16 of the 16 of 0.3 eV or more) and 0.42 eV (42% of a typical shift of 1 eV) in 38 lines counted from another element's or from a metal's Fermi level. Our marks are 25% with nine right signs in ten for each of the first two groups, and 0.5 eV for the third. By those, the first misses. Without GeO₂'s values, whose miss led us to change Ge's PAW file, the first group was 0.29 eV (26.6%) off, and the first misses. 49 more measured values have no calculated one. A measured peak's assignment to a bonding is itself often inferred, and some were measured on another shell, as Ga's and Ge's 3d. Of the shifts in the first two groups, Si's 36 were 0.20 eV (10.8%) off. As a test of the frozen core, HSE06's shifts between gas molecules were set against all-electron ΔSCF in PySCF: Si 2p was, on average over 5 shifts, 0.26 eV (12%) too large. Each value is one atom's, in one small model, and atoms of one bonding differ by a few tenths of an eV in a glass. The core is frozen but for the hole."}, {"for": ["50%: a dangling bond on Si, backed by one Ge, one O and one Si, with OH (built at H102), 0.2 Å into the amorphous SiO₂ from interface 1: Si91, bonded to the added O, with bonds to two O, one Ge and one Si"], "about": "XPS binding energies by ΔSCF in VASP 6.6.1, with plane waves to 420 eV and PAW potentials, in the screened hybrid HSE06, the meta-GGA r²SCAN and the GGA PBEsol, each self-consistent. A binding energy is the total energy with one core electron taken from one atom, less the ground state's, with the atoms held. The valence electrons relax about the hole. The hole is spherical and has no spin, and the other core electrons are frozen, so there are no multiplets, spin–orbit splittings, satellites or widths. The structures were relaxed beforehand in our DFT code's HSE06. The runs have the one k-point (¼, ¼, ¼). The electron leaves the cell, and the hole's periodic images are removed by this study's own solution of Komsa and Pasquarello's model, with the layers' calculated optical permittivities. That leaves a lone hole at its nearest interface, with the thick layer on each side going on for ever, and with any layer of under 8.5 Å between them as it is. No layer has free carriers. The defect has the lowest form that a search found near its site, from starts that were built by rule or proposed by learned potentials. It's named as it was built, and its bonds show what it became. Only a few of the added and near atoms have a hole. Most near ones were picked for a bond to an added atom or for the largest change of their potential in our DFT code, so they aren't typical. Each charge has the spin that a search for lower electronic states found in our DFT code, and keeps it with the hole. Of the charges that stayed at the defect, those given are up to three that HSE06 has lowest as the Fermi level crosses the gap of Si₀.₅Ge₀.₅, with the one at its top, and the neutral one of a bare O vacancy. None under −4 was tried, and those over +4 only for some impurities and added protons. The defect's own images are removed by that model too, with static permittivities, and its cell is lined up with the clean stack at the far atoms. Each binding energy is calculated as a difference from the same line in a gas, and put on an absolute scale by the measured Si 2p at 107.3 eV in SiH₄ (as given in Ozaki, arXiv:1607.05544, 2016). A shift uses no measured value. The valence edge of Si₀.₅Ge₀.₅ is its bulk's, at the layer's middle in the clean stack, in each functional's own bands, and a crystal's includes spin–orbit coupling. Its distance from this cell's last filled level is our DFT code's, with r²SCAN's for PBEsol. A measurement from the Fermi level is higher by that level's height over the edge. Against measurements, this study's HSE06 values (r²SCAN's at metals) were off on average by 0.32 eV (28.4%) in 55 shifts of atoms at interfaces or defects (with the right sign in 50 of the 51 of 0.3 eV or more), 0.33 eV (12.1%) in 16 shifts between layers (with the right sign in 16 of the 16 of 0.3 eV or more) and 0.42 eV (42% of a typical shift of 1 eV) in 38 lines counted from another element's or from a metal's Fermi level. Our marks are 25% with nine right signs in ten for each of the first two groups, and 0.5 eV for the third. By those, the first misses. Without GeO₂'s values, whose miss led us to change Ge's PAW file, the first group was 0.29 eV (26.6%) off, and the first misses. 49 more measured values have no calculated one. A measured peak's assignment to a bonding is itself often inferred, and some were measured on another shell, as Ga's and Ge's 3d. Of the shifts in the first two groups, Si's 36 were 0.20 eV (10.8%) off. As a test of the frozen core, HSE06's shifts between gas molecules were set against all-electron ΔSCF in PySCF: Si 2p was, on average over 5 shifts, 0.26 eV (12%) too large. Each value is one atom's, in one small model, and atoms of one bonding differ by a few tenths of an eV in a glass. The core is frozen but for the hole."}], "members": [{"member": "0%: a dangling bond on Si, backed by two Si and one O, with OH (built at H102), 0.2 Å into the amorphous SiO₂ from interface 1: Si91, bonded to the added O, with bonds to two O and two Si", "HSE06": 0.51, "r²SCAN": 0.51, "PBEsol": 0.47}, {"member": "25%: a dangling bond on Si, backed by one Ge, one O and one Si, with OH (built at H102), 0.2 Å into the amorphous SiO₂ from interface 1: Si91, bonded to the added O, with bonds to two O, one Ge and one Si", "HSE06": 0.5, "r²SCAN": 0.5, "PBEsol": 0.46}, {"member": "50%: a dangling bond on Si, backed by one Ge, one O and one Si, with OH (built at H102), 0.2 Å into the amorphous SiO₂ from interface 1: Si91, bonded to the added O, with bonds to two O, one Ge and one Si", "HSE06": 0.5, "r²SCAN": 0.5, "PBEsol": 0.46}], "agreement": {"margin": 0.1, "all methods": {"on_each_member's_sign": {"agree": 3, "disagree": 0}, "on_each_pair's_order": {"agree": 0, "disagree": 0, "too_close_to_tell": 3}}, "r²SCAN against HSE06": {"on_each_member's_sign": {"agree": 3, "disagree": 0}, "on_each_pair's_order": {"agree": 0, "disagree": 0, "too_close_to_tell": 3}, "mean_difference": 0.0, "mean_absolute_difference_as_percent_of_the_mean_size": 0.0, "mean_absolute_difference_in_changes_between_members_as_percent_of_their_mean_size": null}, "PBEsol against HSE06": {"on_each_member's_sign": {"agree": 3, "disagree": 0}, "on_each_pair's_order": {"agree": 0, "disagree": 0, "too_close_to_tell": 3}, "mean_difference": -0.04, "mean_absolute_difference_as_percent_of_the_mean_size": 7.9, "mean_absolute_difference_in_changes_between_members_as_percent_of_their_mean_size": null}}}]}